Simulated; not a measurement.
{"formula": "YbCrTeO6", "space_group": "P-31c", "property": "band gap", "method": {"name": "HSE06, without phonons or spin–orbit coupling", "program": "dft", "known_error": "In our tests on 44 magnetic insulators of 3d metals, HSE06 missed the measured gap, mostly an edge of absorption, by 0.7 eV on average, and was usually too wide."}, "notes": ["Whether the gap is direct is judged in the zone of the magnetic cell, which is twice as large as the crystal's primitive cell and folds its bands.", "HSE06 can hold up moments and open a false gap in a compound that is really a metal, as many with one d electron or a mixed valence are.", "Excitations within a partly filled d shell can absorb light far below this gap.", "Spin–orbit coupling, which is left out, splits a partly filled f shell, and may change this gap markedly.", "The remaining notes are on the crystal's structure and ground state.", "r²SCAN binds trivalent Yb too weakly, by about 0.6 eV for each Yb atom beyond its usual error, and divalent YbCl₂ by 0.4, in our tests against measurement. It also puts Yb's filled 4f levels too high, which narrows the gap of a compound of divalent Yb or closes it.", "r²SCAN+U can choose the wrong magnetic order, or give one to a crystal that really has none."], "caution": "The crystal's structure or ground state is in some doubt; see the notes after the results.", "structure": {"cell": {"a": 5.104, "c": 9.589}, "sites": [["Yb", "2b", 0, 0, 0], ["Cr", "2c", "1/3", "2/3", 0.25], ["Te", "2d", "2/3", "1/3", 0.25], ["O", "12i", -0.0079, 0.3554, 0.139]], "relaxed_in": "r²SCAN+U (U = 1 eV on Cr)", "starting_structure": "a calculated one from the Open Quantum Materials Database"}, "values": {"band_gap_eV": 3.6, "gap_type": "indirect, but nearly direct", "least_direct_gap_eV": 3.61, "band_gap_with_spin_orbit_eV": null, "sizes_of_the_largest_moments_within_atomic_spheres_μB": {"Cr": 2.44, "Yb": 0.98}}, "ground_state": {"method": "r²SCAN+U", "program": "dft", "energy_above_hull_meV_per_atom": 0, "band_gap_eV": 0.35, "band_gap_with_spin_orbit_eV": 0.38, "magnetic_order": "antiferromagnetic", "kind_of_order_is_decided_in_this_method": false}, "notes_on_the_results": {"notes": ["HSE06 with spin–orbit coupling isn't set up here for magnets. The change that the coupling makes in r²SCAN+U would leave a gap of 3.64 eV, but what it does to this partly filled shell there needn't hold in HSE06.", "The remaining notes are on the crystal's structure and ground state.", "The magnetic order is undecided, since the states that were compared may fill their orbitals differently.", "The ground state's band edges weren't searched for again with spin–orbit coupling, so its gap with that may be too wide."]}, "run_times": {"this_property": ["HSE06 single point with band energies (36 atoms, 16 k-points, bands at 5 k-points, spin-polarised): 86 min on 16 vCPUs (AMD EPYC)."]}}